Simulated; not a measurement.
{"formula": "RbK5Cl6", "space_group": "C2/m", "property": "orbital make-up of the electronic states", "method": {"name": "r²SCAN+rVV10, with Löwdin's projections of the states", "program": "our DFT code", "known_error": "In our tests on 61 crystals, our DFT code and VASP agreed within 0.05 eV on a centre and 1 point on a share nine times in ten, but another choice of orbitals often changes a share by 10 to 60% of itself, and typically moves a centre by 0.1 eV, or by 0.3 for an early metal's d and 0.7 for a metal's p."}, "notes": ["Our DFT code projects the states on free atoms' orbitals, made orthogonal by Löwdin's method, and our own script averages over energy, so counts and shares are approximate.", "A shell's centre is the mean energy of the middle 80% of its filled states, over all its element's atoms, and its marks are the means around their 10% and 90% points. Its count includes its share of the bonds, so a formally empty shell has one too.", "Energies are from the valence-band top, and states are counted down to −17 eV. A shell may have gaps between its marks, so its centre is a mean and needn't be a level. Weight in a distant band can pull a mark far out, and the centre too.", "The shares of the highest filled and the lowest empty state are means over any states that are degenerate with them. Those within 0.3 eV can differ, since a flatter band nearby can outweigh that state.", "These states are calculated without spin–orbit coupling, which would split Rb 4p.", "The remaining notes are on the crystal's structure and ground state.", "The gap of a halide in r²SCAN+rVV10 is typically 25 to 35% too narrow, by our tests."], "caution": "Some of these results are doubtful; see the notes after them.", "structure": {"cell": {"a": 7.703, "b": 13.339, "c": 7.701, "beta": 109.5}, "sites": [["Rb", "2a", 0, 0, 0], ["K", "2d", 0, 0.5, 0.5], ["K", "4g", 0, 0.3331, 0], ["K", "4h", 0, 0.1653, 0.5], ["Cl", "4i", 0.2566, 0, 0.7452], ["Cl", "8j", 0.2444, 0.3293, 0.7456]], "relaxed_in": "r²SCAN+rVV10", "starting_structure": "a calculated one from the Alexandria database"}, "values": {"filled_shells": {"Rb 4p": {"electrons_per_atom": 6.0, "centre_eV": -8.07, "lower_mark_eV": -8.1, "upper_mark_eV": -8.1}, "K 3p": {"electrons_per_atom": 6.0, "centre_eV": -10.83, "lower_mark_eV": -10.9, "upper_mark_eV": -10.7}, "Cl 3p": {"electrons_per_atom": 5.8, "centre_eV": -0.42, "lower_mark_eV": -0.8, "upper_mark_eV": -0.2}}, "shares_within_0.3_eV_of_the_valence_band_top_percent": {"Cl 3p": 98, "the rest": 2}, "shares_within_0.3_eV_of_the_conduction_band_bottom_percent": {"Cl 3p": 2, "the rest": 98}, "shares_of_the_highest_filled_state_percent": {"Cl 3p": 99, "the rest": 1}, "shares_of_the_lowest_empty_state_percent": {"the rest": 100}}, "ground_state": {"method": "r²SCAN+rVV10", "program": "our DFT code", "energy_above_hull_meV_per_atom": 4, "magnetic_order": "none"}, "notes_on_the_results": {"notes": ["The highest energy at which Rb 4p holds most of the states is −8.05 eV, and the next band begins 6.95 eV above that. The highest energy at which K 3p holds most of the states is −10.60 eV, and the next band begins 2.50 eV above that.", "The rest of the states lies in shells that aren't named, such as most elements' outer s, or in no orbital, as between the atoms. At the conduction-band bottom it is so large that the named shells are a poor description. Most metals' empty p shells aren't projected on, so their neighbours' counts and shares take in part of that weight."]}, "run_times": {"this_property": ["Our DFT code, r²SCAN+rVV10 single point with density of states (12 atoms, 4×4×4 k-mesh, 648-point k-mesh for the density of states): 62 s on 16 vCPUs (Intel Xeon)."]}}